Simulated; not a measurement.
{"formula": "Ge4Se3S", "space_group": "P-1", "property": "a dopant's or impurity's charge states, levels and formation energy", "of": {"defect": "interstitial Ru"}, "series": ["Guests between the atoms in Ge4Se3S (P-1)", "Ru between the atoms in different crystals"], "results": {"r²SCAN+rVV10": {"method": {"name": "r²SCAN+rVV10 supercell at one k-point, searched from several starting structures in PBEsol, corrected for its size, and set against HSE06's band edges, with the energies of the states that are stable or nearly so from a larger supercell of 144 atoms at four k-points", "program": "VASP 6.6.1 for the supercells and the alignment of the band edges, and our DFT code for the host's permittivities, gap in HSE06 and competing phases, with our own scripts for the search, the relaxations and the size correction", "known_error": "As it's run here, against 10 measured levels of interstitials (all in Si or Ge), this method was 0.08 eV off on average, or 7% of the gap (18% at worst), where guessing mid-gap is 27% off. Any that it didn't find in the gap (2) count as at its edge. That passed our mark. As it's run here, against 33 measured levels of 4d and 5d metals on a site (21 in Si or Ge), this method was 0.18 eV off on average, or 14% of the gap (35% at worst), and mostly too high, where guessing mid-gap is 26% off. Any that it didn't find in the gap (5) count as at its edge. That passed our mark. The tests of the method as it's run here weren't blind: the calculation, and our rules for which values count, were refined after results on those cases had been seen, though nothing was fitted to them. Formation energies were checked only for 8 interstitial 3d metals in Si, and were 0.43 eV (16%) from measured ones on average, and mostly too low.", "formation_energies": "They are VASP's, all raised by 0.03 eV, which is our DFT code's difference from it on single points at a charge of 0, each with its own elements. That is because VASP's PAW files here are lighter."}, "values": {"host_band_gap_in_HSE06_eV": 1.46, "stable_charges": [2, 1, 0, -1, -2], "transition_levels": [{"charges": "+2/+1", "above_valence_band_eV": 0.45, "below_conduction_band_eV": 1.01}, {"charges": "+1/0", "above_valence_band_eV": 0.55, "below_conduction_band_eV": 0.9}, {"charges": "0/-1", "above_valence_band_eV": 0.73, "below_conduction_band_eV": 0.72}, {"charges": "-1/-2", "above_valence_band_eV": 0.83, "below_conduction_band_eV": 0.63}], "formation_energy_with_fermi_level_at_valence_band_top_eV": {"+4": 0.74, "+3": 0.66, "+2": 0.13, "+1": 0.58, "0": 1.13, "-1": 1.86, "-2": 2.69}, "formation_energy_with_fermi_level_in_mid_gap_eV": 1.13, "growth_for_these_energies": {"chemical_potentials_from_elements_at_0_K_eV": {"Ru": 0.0}}, "unpaired_electrons": {"+2": 0, "+1": 1, "0": null, "-1": 1, "-2": 0}}, "bader_charges": {"method": "Bader's partition of r²SCAN+rVV10's density in our DFT code, on VASP's structures and spins, in units of e. They are usually much smaller than formal charges.", "by_the_cell's_charge": {"+2": {"guest": 0.1, "nearest_neighbours": [{"element": "Ge", "count": 3, "mean_charge": 0.82, "in_the_perfect_crystal": 0.74}, {"element": "Se", "count": 1, "mean_charge": -0.62, "in_the_perfect_crystal": -0.68}, {"element": "S", "count": 2, "mean_charge": -0.8, "in_the_perfect_crystal": -0.86}]}, "+1": {"guest": 0.05, "nearest_neighbours": [{"element": "Ge", "count": 3, "mean_charge": 0.75, "in_the_perfect_crystal": 0.74}, {"element": "Se", "count": 1, "mean_charge": -0.62, "in_the_perfect_crystal": -0.68}, {"element": "S", "count": 2, "mean_charge": -0.84, "in_the_perfect_crystal": -0.86}]}, "0": {"guest": -0.04, "nearest_neighbours": [{"element": "Ge", "count": 3, "mean_charge": 0.69, "in_the_perfect_crystal": 0.74}, {"element": "Se", "count": 1, "mean_charge": -0.63, "in_the_perfect_crystal": -0.68}, {"element": "S", "count": 2, "mean_charge": -0.85, "in_the_perfect_crystal": -0.86}]}, "−1": {"guest": -0.02, "nearest_neighbours": [{"element": "Ge", "count": 3, "mean_charge": 0.62, "in_the_perfect_crystal": 0.74}, {"element": "Se", "count": 1, "mean_charge": -0.67, "in_the_perfect_crystal": -0.68}, {"element": "S", "count": 2, "mean_charge": -0.85, "in_the_perfect_crystal": -0.86}]}, "−2": {"guest": -0.11, "nearest_neighbours": [{"element": "Ge", "count": 3, "mean_charge": 0.56, "in_the_perfect_crystal": 0.74}, {"element": "Se", "count": 1, "mean_charge": -0.68, "in_the_perfect_crystal": -0.68}, {"element": "S", "count": 2, "mean_charge": -0.87, "in_the_perfect_crystal": -0.86}]}}}, "second_code": {"method": "Our DFT code repeated the stable states in r²SCAN+rVV10 as single points on VASP's structures and spins, with its own PAW files and its own energies of the elements. It then searched each for a lower electronic state, with the spin free and the atoms held. The structures, the band edges, any change in a larger supercell and any hydrogen-like estimate are taken from the first calculation, so those aren't checked.", "levels_above_valence_band": {"(+2/+1)": {"VASP_eV": 0.45, "dft_eV": 0.46, "difference_as_percent_of_the_gap": 0.3}, "(+1/0)": {"VASP_eV": 0.55, "dft_eV": 0.57, "difference_as_percent_of_the_gap": 1.1}, "(0/−1)": {"VASP_eV": 0.73, "dft_eV": 0.74, "difference_as_percent_of_the_gap": 0.6}, "(−1/−2)": {"VASP_eV": 0.83, "dft_eV": 0.85, "difference_as_percent_of_the_gap": 1.4}}, "formation_energy_from_the_elements_in_mid_gap": {"VASP_eV": 1.1, "dft_eV": 1.13, "difference_as_percent": 2.4}, "search_by_charge": {"+2": "It found no state more than 0.05 eV lower.", "+1": "It found no state more than 0.05 eV lower.", "0": "It found no state more than 0.05 eV lower.", "−1": "It found no state more than 0.05 eV lower.", "−2": "It found no state more than 0.05 eV lower."}}, "g0w0": {"method": "Our DFT code ran G₀W₀ from r²SCAN, without spin–orbit coupling, on the host's own cell, with a k-mesh of 3×3×2, and on the defect's closed shells, with the supercell's 64 sites and one k-point. A closed shell's quasiparticle gives the level with the atoms held, and our own code corrects that for the cell's size, taking its charge as a point. VASP's energy of the relaxation that follows is added where an electron leaves, and subtracted where one arrives. A level that takes several electrons at once is the mean of its steps. These levels weren't converged in the cell's size or checked against measurements, and a d or f level can depend strongly on the functional from which G₀W₀ starts.", "host's_gap_eV": 1.6, "levels": {"(+2/+1)": {"r²SCAN+rVV10's_level_as_percent_of_HSE06's_gap": 31, "G₀W₀'s_level_above_its_valence_band_eV": 0.6, "as_percent_of_its_gap": 37, "steps": [{"from_charge": 2, "to_charge": 1, "G₀W₀'s_level_with_the_atoms_held_eV": 1.21, "r²SCAN+rVV10's_relaxation_energy_eV": 0.6, "change_in_a_larger_supercell_eV": -0.01}]}, "(+1/0)": {"r²SCAN+rVV10's_level_as_percent_of_HSE06's_gap": 38, "G₀W₀'s_level_above_its_valence_band_eV": 0.65, "as_percent_of_its_gap": 40, "steps": [{"from_charge": 0, "to_charge": 1, "G₀W₀'s_level_with_the_atoms_held_eV": 0.36, "r²SCAN+rVV10's_relaxation_energy_eV": 0.25, "change_in_a_larger_supercell_eV": 0.04}]}, "(0/−1)": {"r²SCAN+rVV10's_level_as_percent_of_HSE06's_gap": 50, "G₀W₀'s_level_above_its_valence_band_eV": 0.92, "as_percent_of_its_gap": 57, "steps": [{"from_charge": 0, "to_charge": -1, "G₀W₀'s_level_with_the_atoms_held_eV": 1.61, "r²SCAN+rVV10's_relaxation_energy_eV": 0.81, "change_in_a_larger_supercell_eV": 0.11}]}, "(−1/−2)": {"r²SCAN+rVV10's_level_as_percent_of_HSE06's_gap": 57, "G₀W₀'s_level_above_its_valence_band_eV": 0.96, "as_percent_of_its_gap": 60, "steps": [{"from_charge": -2, "to_charge": -1, "G₀W₀'s_level_with_the_atoms_held_eV": 0.73, "r²SCAN+rVV10's_relaxation_energy_eV": 0.2, "change_in_a_larger_supercell_eV": 0.02}]}}}}, "HSE06": {"method": {"name": "HSE06 supercell at one k-point, with the atoms relaxed from where r²SCAN+rVV10 left them after a search in PBEsol, and corrected for its size, with r²SCAN+rVV10's changes of energy in a larger supercell of 144 atoms at four k-points", "program": "Our DFT code, after the semilocal runs in VASP 6.6.1, with our own scripts for the search, the relaxations and the size correction", "known_error": "As it's run here, against 9 measured levels of interstitials (all in Si or Ge), this method was 0.13 eV off on average, or 12% of the gap (28% at worst), where guessing mid-gap is 26% off. Any that it didn't find in the gap (2) count as at its edge. That missed our pass mark, since it lacked over a fifth of the levels. It gave no value for 1 more. As it's run here, against 33 measured levels of 4d and 5d metals on a site (21 in Si or Ge), this method was 0.12 eV off on average, or 10% of the gap (32% at worst), and mostly too high, where guessing mid-gap is 26% off. Any that it didn't find in the gap (6) count as at its edge. That passed our mark. The tests of the method as it's run here weren't blind: the calculation, and our rules for which values count, were refined after results on those cases had been seen, though nothing was fitted to them."}, "values": {"host_band_gap_eV": 1.46, "stable_charges": [2, 1, 0, -1, -2], "transition_levels": [{"charges": "+2/+1", "above_valence_band_eV": 0.6, "below_conduction_band_eV": 0.86}, {"charges": "+1/0", "above_valence_band_eV": 0.65, "below_conduction_band_eV": 0.81}, {"charges": "0/-1", "above_valence_band_eV": 0.83, "below_conduction_band_eV": 0.63}, {"charges": "-1/-2", "above_valence_band_eV": 0.92, "below_conduction_band_eV": 0.54}], "capture_of_a_carrier": {"check_of_the_relaxation_energy": {"method": "r²SCAN+rVV10 in VASP, on its own structures, corrected for each cell's size", "in_the_first_supercell_at_one_k_point_eV": 0.26, "in_144_atoms_with_four_k_points_eV": 0.25}, "charge_before": 1, "captures": "electron", "zero_phonon_line_eV": 0.81, "relaxation_energy_eV": 0.28, "mean_phonon_energy_meV": 22, "huang_rhys_factor": 12.8, "classical_barrier_to_nonradiative_capture_eV": 0.26, "emission_peak_if_radiative_eV": 0.54, "emission_width_at_300_K_eV": 0.29}}}, "DD-RSH-CAM": {"method": {"name": "DD-RSH-CAM supercell at one k-point, with the atoms relaxed from where r²SCAN+rVV10 left them after a search in PBEsol, and corrected for its size, with r²SCAN+rVV10's changes of energy in a larger supercell of 144 atoms at four k-points", "program": "Our DFT code, after the semilocal runs in VASP 6.6.1, with our own scripts for the search, the relaxations and the size correction", "known_error": "As it's run here, against 9 measured levels of interstitials (all in Si or Ge), this method was 0.23 eV off on average, or 20% of the gap (54% at worst), and mostly too high, where guessing mid-gap is 26% off. Any that it didn't find in the gap (2) count as at its edge. That missed our pass mark, since it lacked over a fifth of the levels. It gave no value for 1 more. As it's run here, against 31 measured levels of 4d and 5d metals on a site (21 in Si or Ge), this method was 0.17 eV off on average, or 13% of the gap (32% at worst), and mostly too high, where guessing mid-gap is 25% off. Any that it didn't find in the gap (6) count as at its edge. That passed our mark. It gave no value for 2 more. The tests of the method as it's run here weren't blind: the calculation, and our rules for which values count, were refined after results on those cases had been seen, though nothing was fitted to them."}, "values": {"host_band_gap_eV": 1.41, "stable_charges": [2, 1, 0, -1, -2], "transition_levels": [{"charges": "+2/+1", "above_valence_band_eV": 0.61, "below_conduction_band_eV": 0.81}, {"charges": "+1/0", "above_valence_band_eV": 0.66, "below_conduction_band_eV": 0.75}, {"charges": "0/-1", "above_valence_band_eV": 0.82, "below_conduction_band_eV": 0.59}, {"charges": "-1/-2", "above_valence_band_eV": 0.93, "below_conduction_band_eV": 0.48}], "capture_of_a_carrier": {"check_of_the_relaxation_energy": {"method": "r²SCAN+rVV10 in VASP, on its own structures, corrected for each cell's size", "in_the_first_supercell_at_one_k_point_eV": 0.26, "in_144_atoms_with_four_k_points_eV": 0.25}, "charge_before": 1, "captures": "electron", "zero_phonon_line_eV": 0.75, "relaxation_energy_eV": 0.25, "mean_phonon_energy_meV": 21, "huang_rhys_factor": 12.0, "classical_barrier_to_nonradiative_capture_eV": 0.24, "emission_peak_if_radiative_eV": 0.49, "emission_width_at_300_K_eV": 0.28}}}}, "agreement": "The functionals r²SCAN+rVV10, HSE06 and DD-RSH-CAM agree that this defect can turn positive (a donor level) or negative (an acceptor level), and that it is stable at a charge of +2, +1, 0, −1 and −2. A level counts here however deep it is, and needn't dope the crystal. Of the levels that can be compared, (+2/+1) differs most: r²SCAN+rVV10, HSE06 and DD-RSH-CAM put it 31%, 41% and 43% of the way up their gaps, and differ by 12% of the gap. These results aren't independent: the hybrids start from r²SCAN+rVV10's structures and spins, or from each other's, and try no other charge, and r²SCAN+rVV10 takes HSE06's band edges.", "formation_energy_from_the_elements_in_mid_gap": {"about": "The guest comes from its element at 0 K, and any atom that it replaces returns to its own, so no compound limits their chemical potentials. The Fermi level is in the middle of HSE06's gap, and each method has its own lowest charge there. The elements have r²SCAN's structures and magnetic orders in each method, but for weak moments and moves worth under 0.05 eV, and any change that r²SCAN found in a larger supercell is added in each. Unless it's noted otherwise, the r²SCAN and rev-vdW-DF2 values are VASP's, shifted by our DFT code's difference from it on single points in r²SCAN. The HSE06 value comes from the same code and supercells as its levels, with no dispersion forces. The rev-vdW-DF2 value comes from single points in VASP on r²SCAN's structures and spins, at each charge within 0.5 eV of the lowest in r²SCAN. HSE06's and rev-vdW-DF2's formation energies haven't been checked against measurements. HSE06's value rests on elemental Ru, and a hybrid is poorly suited to a metal with partly filled d bands.", "r²SCAN+rVV10": {"program": "VASP, shifted towards our DFT code", "charge": 0, "energy_eV": 1.13}, "HSE06": {"program": "our DFT code", "charge": 0, "energy_eV": 0.78, "by_charge_with_fermi_level_at_valence_band_top_eV": {"+2": -0.47, "+1": 0.13, "0": 0.78, "−1": 1.61, "−2": 2.53}}, "rev-vdW-DF2": {"program": "VASP, shifted towards our DFT code", "charge": 0, "energy_eV": 1.36}, "agreement": {"on_the_sign": "they agree", "spread_eV": 0.58, "spread_as_percent_of_the_mean_size": 53}}, "explaining_quantities": {"about": "These are for the first supercell, and the charges that came out stable, except those whose energy is only an estimate. Each functional relaxes from the last one's structure, and stops once it's predicted to gain under 8 meV more (16 in r²SCAN, after its first step), so distances may be a few hundredths of an Å off its own minimum, or still the last one's. One k-point can split bonds that should be equal, by as much as 6% for a soft centre in a narrow gap, and so a splitting of that size doesn't show a real distortion. A guest's move off its site may be false too. Orbitals are Kohn–Sham ones at the supercell's one k-point, which misses the band edges, and count from that functional's own valence-band top with no correction for the cell's charge, so they aren't transition levels. The nearest atoms needn't all be bonded.", "host_band_edges_on_r²SCAN+rVV10's_structure_with_the_mean_potentials_aligned": {"r²SCAN+rVV10": {"valence_band_top_eV": 0.0, "conduction_band_bottom_eV": 1.1}, "HSE06": {"valence_band_top_eV": -0.16, "conduction_band_bottom_eV": 1.3}}, "host_static_permittivity_in_r²SCAN_principal_values": [17.0, 17.6, 21.9], "r²SCAN+rVV10": {"moments_and_shares": "within VASP's atomic spheres", "by_charge": {"+2": {"nearest_atoms_Å": {"Ge": [2.34, 2.39, 2.39], "S": [2.46, 2.53], "Se": [2.57]}, "largest_move_of_a_host_atom_Å": 0.86, "the_cell's_moment_μB": 0, "highest_filled_orbital": {"eV": -0.17, "percent_on_the_guest": 3}, "lowest_empty_orbital": {"eV": 1.08, "percent_on_the_guest": 38}}, "+1": {"nearest_atoms_Å": {"Ge": [2.35, 2.37, 2.39], "S": [2.44, 2.57], "Se": [2.56]}, "largest_move_of_a_host_atom_Å": 0.79, "the_cell's_moment_μB": 1, "moment_on_the_guest_μB": 0.29, "highest_filled_orbital": {"eV": 0.08, "percent_on_the_guest": 23}, "lowest_empty_orbital": {"eV": 0.65, "percent_on_the_guest": 32}}, "0": {"is_settled": false, "nearest_atoms_Å": {"Ge": [2.35, 2.35, 2.38], "S": [2.41, 2.66], "Se": [2.57]}, "largest_move_of_a_host_atom_Å": 0.82, "the_cell's_moment_μB": 0, "highest_filled_orbital": {"eV": 0.23, "percent_on_the_guest": 29}, "lowest_empty_orbital": {"eV": 1.17, "percent_on_the_guest": 29}}, "-1": {"nearest_atoms_Å": {"S": [2.36, 2.59], "Ge": [2.37, 2.37, 2.38], "Se": [2.65]}, "largest_move_of_a_host_atom_Å": 1.11, "the_cell's_moment_μB": 1, "moment_on_the_guest_μB": 0.24, "highest_filled_orbital": {"eV": 0.18, "percent_on_the_guest": 13}, "lowest_empty_orbital": {"eV": 0.65, "percent_on_the_guest": 28}}, "-2": {"nearest_atoms_Å": {"S": [2.33, 2.68], "Ge": [2.36, 2.37, 2.38], "Se": [2.65]}, "largest_move_of_a_host_atom_Å": 1.16, "the_cell's_moment_μB": 0, "highest_filled_orbital": {"eV": 0.28, "percent_on_the_guest": 20}, "lowest_empty_orbital": {"eV": 1.28, "percent_on_the_guest": 6}}}}, "HSE06": {"moments_and_shares": "Hirshfeld's and Voronoi's, in our DFT code", "by_charge": {"+2": {"nearest_atoms_Å": {"Ge": [2.35, 2.39, 2.4], "S": [2.45, 2.51], "Se": [2.55]}, "largest_move_of_a_host_atom_Å": 0.83, "the_cell's_moment_μB": 0, "highest_filled_orbital": {"eV": -0.17, "percent_on_the_guest": 1}, "lowest_empty_orbital": {"eV": 1.55, "percent_on_the_guest": 11}}, "+1": {"nearest_atoms_Å": {"Ge": [2.37, 2.38, 2.41], "S": [2.41, 2.56], "Se": [2.54]}, "largest_move_of_a_host_atom_Å": 0.79, "the_cell's_moment_μB": 1, "moment_on_the_guest_μB": 0.29, "highest_filled_orbital": {"eV": 0.13, "percent_on_the_guest": 14}, "lowest_empty_orbital": {"eV": 1.1, "percent_on_the_guest": 18}}, "0": {"nearest_atoms_Å": {"Ge": [2.36, 2.37, 2.4], "S": [2.39, 2.65], "Se": [2.54]}, "largest_move_of_a_host_atom_Å": 0.82, "the_cell's_moment_μB": 0, "highest_filled_orbital": {"eV": 0.27, "percent_on_the_guest": 17}, "lowest_empty_orbital": {"eV": 1.6, "percent_on_the_guest": 3}}, "-1": {"nearest_atoms_Å": {"S": [2.33, 2.58], "Ge": [2.38, 2.39, 2.4], "Se": [2.61]}, "largest_move_of_a_host_atom_Å": 1.12, "the_cell's_moment_μB": 1, "moment_on_the_guest_μB": 0.26, "highest_filled_orbital": {"eV": 0.22, "percent_on_the_guest": 8}, "lowest_empty_orbital": {"eV": 1.1, "percent_on_the_guest": 17}}, "-2": {"nearest_atoms_Å": {"S": [2.31, 2.67], "Ge": [2.37, 2.39, 2.39], "Se": [2.61]}, "largest_move_of_a_host_atom_Å": 1.18, "the_cell's_moment_μB": 0, "highest_filled_orbital": {"eV": 0.32, "percent_on_the_guest": 12}, "lowest_empty_orbital": {"eV": 1.66, "percent_on_the_guest": 2}}}}, "DD-RSH-CAM": {"moments_and_shares": "Hirshfeld's and Voronoi's, in our DFT code", "by_charge": {"+2": {"nearest_atoms_Å": {"Ge": [2.36, 2.4, 2.4], "S": [2.45, 2.51], "Se": [2.54]}, "largest_move_of_a_host_atom_Å": 0.83, "the_cell's_moment_μB": 0, "highest_filled_orbital": {"eV": -0.15, "percent_on_the_guest": 1}, "lowest_empty_orbital": {"eV": 1.53, "percent_on_the_guest": 4}}, "+1": {"nearest_atoms_Å": {"Ge": [2.38, 2.39, 2.42], "S": [2.41, 2.57], "Se": [2.54]}, "largest_move_of_a_host_atom_Å": 0.79, "the_cell's_moment_μB": 1, "moment_on_the_guest_μB": 0.34, "highest_filled_orbital": {"eV": 0.11, "percent_on_the_guest": 13}, "lowest_empty_orbital": {"eV": 1.12, "percent_on_the_guest": 15}}, "0": {"nearest_atoms_Å": {"Ge": [2.37, 2.38, 2.4], "S": [2.38, 2.65], "Se": [2.54]}, "largest_move_of_a_host_atom_Å": 0.81, "the_cell's_moment_μB": 0, "highest_filled_orbital": {"eV": 0.27, "percent_on_the_guest": 17}, "lowest_empty_orbital": {"eV": 1.57, "percent_on_the_guest": 2}}, "-1": {"nearest_atoms_Å": {"S": [2.33, 2.58], "Ge": [2.38, 2.4, 2.41], "Se": [2.61]}, "largest_move_of_a_host_atom_Å": 1.12, "the_cell's_moment_μB": 1, "moment_on_the_guest_μB": 0.3, "highest_filled_orbital": {"eV": 0.22, "percent_on_the_guest": 7}, "lowest_empty_orbital": {"eV": 1.1, "percent_on_the_guest": 15}}, "-2": {"nearest_atoms_Å": {"S": [2.31, 2.67], "Ge": [2.37, 2.39, 2.4], "Se": [2.61]}, "largest_move_of_a_host_atom_Å": 1.17, "the_cell's_moment_μB": 0, "highest_filled_orbital": {"eV": 0.33, "percent_on_the_guest": 12}, "lowest_empty_orbital": {"eV": 1.62, "percent_on_the_guest": 2}}}}}, "structure": {"host": {"relaxed_in": "r²SCAN+rVV10", "relaxed_by": "our DFT code", "cell": {"a": 5.879, "b": 5.879, "c": 11.485, "alpha": 101.76, "beta": 102.22, "gamma": 100.71}, "sites": [["Ge", "2i", 0.1277, 0.246, 0.1248], ["Ge", "2i", 0.2418, 0.616, 0.6208], ["Ge", "2i", 0.2437, 0.8702, 0.3798], ["Ge", "2i", 0.3627, 0.2547, 0.8678], ["Se", "2i", 0.2075, 0.697, 0.1512], ["Se", "2i", 0.2975, 0.8064, 0.8498], ["Se", "2i", 0.3033, 0.2989, 0.3545], ["S", "2i", 0.1889, 0.2112, 0.6502]], "starting_structure": "an ordered model of a disordered alloy, made by putting other elements into a structure from the Materials Project or the Crystallography Open Database and relaxing it with the learned potential PET-OMat"}, "defect_in_r²SCAN+rVV10": {"supercell_vectors_Å": [[-11.759, 0.017, -0.021], [3.539, -2.952, -10.849], [-3.71, -11.548, 0.007]], "the_16_nearest_atoms_from_the_guest_by_charge_Å": {"+2": [["Ge", -1.42, 1.22, -1.39], ["Ge", -1.26, -1.08, 1.71], ["Ge", 0.86, 1.45, 1.7], ["S", -0.16, -2.0, -1.43], ["S", 1.14, -0.91, 2.07], ["Se", 1.98, 0.68, -1.49], ["Ge", 2.24, -1.82, -1.15], ["Se", -2.73, 2.3, 1.74], ["Se", -0.92, 0.74, -3.79], ["S", -1.4, 3.56, -1.49], ["Se", -3.85, 0.78, -1.44], ["Ge", 1.02, 3.94, -1.12], ["Se", -1.56, -3.51, 1.79], ["Ge", -3.71, -1.78, -1.1], ["Se", 3.2, 2.19, 1.79], ["Ge", -0.7, -1.78, -3.86]], "+1": [["Ge", -1.47, 1.15, -1.44], ["Ge", -1.33, -1.11, 1.61], ["Ge", 0.56, 1.98, 1.21], ["S", 1.17, -1.24, 1.74], ["Se", 1.95, 0.62, -1.54], ["S", -0.18, -2.09, -1.49], ["Ge", 2.24, -1.89, -1.28], ["Se", -2.82, 2.3, 1.68], ["Se", -0.96, 0.68, -3.83], ["S", -1.47, 3.5, -1.55], ["Se", 3.07, 2.17, 1.63], ["Ge", 0.91, 3.89, -1.15], ["Se", -3.89, 0.73, -1.51], ["Se", -1.67, -3.53, 1.71], ["Ge", -3.75, -1.83, -1.16], ["Se", 0.17, 2.25, 3.7]], "0, not settled": [["Ge", -1.36, -1.08, 1.58], ["Ge", -1.46, 1.14, -1.45], ["Ge", 0.41, 2.1, 1.05], ["S", 1.2, -1.22, 1.69], ["Se", 1.93, 0.63, -1.57], ["S", -0.23, -2.13, -1.57], ["Ge", 2.17, -1.88, -1.31], ["Se", -2.83, 2.32, 1.64], ["Se", -0.96, 0.68, -3.86], ["Se", 3.05, 2.16, 1.58], ["S", -1.44, 3.51, -1.58], ["Ge", 0.95, 3.89, -1.18], ["Se", -1.69, -3.5, 1.68], ["Se", -3.9, 0.73, -1.56], ["Se", 0.15, 2.26, 3.68], ["Ge", -3.77, -1.83, -1.22]], "-1": [["S", -1.26, 1.18, -1.6], ["Ge", 1.93, 0.81, -1.11], ["Ge", -0.52, -1.99, -1.18], ["Ge", 1.44, -1.25, 1.43], ["S", 0.26, 2.04, 1.57], ["Se", -1.97, -0.64, 1.66], ["Ge", -2.22, 1.9, 1.45], ["Se", 1.02, -0.76, 3.85], ["Ge", -3.74, 0.9, -1.33], ["Se", -3.03, -2.24, -1.62], ["Se", 2.89, -2.43, -1.62], ["Se", 1.71, 3.41, -1.59], ["S", 1.45, -3.61, 1.59], ["Se", 3.9, -0.92, 1.43], ["Ge", -1.14, 0.99, -3.98], ["Ge", -1.53, 3.75, -1.38]], "-2": [["S", -1.26, 1.15, -1.58], ["Ge", 1.93, 0.81, -1.08], ["Ge", -0.4, -2.1, -1.02], ["Ge", 1.44, -1.23, 1.43], ["Se", -1.96, -0.62, 1.67], ["S", 0.31, 2.09, 1.64], ["Ge", -2.17, 1.92, 1.48], ["Ge", -3.74, 0.88, -1.32], ["Se", -3.03, -2.21, -1.58], ["Se", 1.02, -0.75, 3.87], ["Se", 2.9, -2.44, -1.58], ["Se", 1.72, 3.42, -1.56], ["S", 1.42, -3.61, 1.61], ["Ge", -1.52, 3.7, -1.34], ["Ge", -1.12, 0.99, -3.96], ["Se", 2.24, 0.54, -3.6]]}}}, "notes": {"on all the methods": ["Charges from +4 to −2 were calculated, in a supercell of 64 atoms whose images lie 11.8 Å apart. There, at one mean-value k-point, away from Γ, VASP relaxed 226 defect structures with PBEsol, and then, with r²SCAN+rVV10, the best at each charge that the defect held. A relaxation stops, often at its first step in the second functional, once it is predicted to gain under 4 meV more in the first or 8 meV in the second (16 after its first step), and that gain is counted. One that runs out of steps may have up to 50 meV left. The size correction (after Kumagai and Oba) uses a static permittivity of 17 to 22 by axis. Of the structures in PBEsol, 120 began from random places, at charges of +2, +1, 0, −1 and −2. An earlier best structure at each such charge was also relaxed further in PBEsol, towards a tolerance of 0.2 meV. Where PBEsol left other forms near the best there, the lowest few were relaxed in r²SCAN+rVV10 too. Last, six in PBEsol began from the best structure of a nearby charge. That stage, with its finds carried to nearby charges, lowered the first supercell's own state by 0.18 eV at +1 and 0.26 eV at 0. Since the first supercell's size can decide between close structures, three more of them, at a charge of +2, were relaxed in r²SCAN+rVV10 in a larger one too. No clearly lower state came of that.", "Only its likeliest places and some random ones were calculated, so a lower one may have been missed.", "A guest that takes a host atom's site, and leaves that atom between the others, can count as this defect too, but the search often misses such forms. The values aren't compared with those of the two as separate defects, which may cost less.", "Only the nearest neighbours are listed, so longer bonds may be left out.", "Every value leaves out spin–orbit coupling, which in r²SCAN+rVV10 hardly changes the host's gap.", "The host was relaxed with its symmetry kept. On a coarser k-mesh that both codes took, VASP's gap with the supercell's PAW files differs from our DFT code's in HSE06 by −0.006 eV (−0.4%), and in DD-RSH-CAM by +0.026 eV (+1.8%).", "DD-RSH-CAM's share of exact exchange comes from the electronic permittivity in r²SCAN, and wasn't made self-consistent. Fitted to the screening in the random-phase approximation on r²SCAN's bands, its inverse range is 1.24 Å⁻¹.", "The search can still miss a lower structure. In 91 settled defects of a random sample, twelve further random starting structures at each charge that they held lowered the least energy at some Fermi level by over 0.1 eV in 11, in r²SCAN's first supercell. The median of those falls was 0.4 eV (17% of the gap), and the largest 1.9 eV. Counting unstable charges too, 27 of 424 states fell by over 0.1 eV. This record's search had one more round than was tested there, and how often that still misses a structure wasn't measured.", "At a charge of +1 and 0, the search's last stage replaced its earlier state, for a gain of under 0.5 eV. That earlier state could still be the lower in a larger supercell or a hybrid.", "To scale any error here, 0.1 eV is 6.9% of this crystal's gap in HSE06. The tests and other runs of ours that the methods' notes cite mostly used earlier builds of the programs."], "on r²SCAN+rVV10": ["Aligned by the mean electrostatic potential, HSE06's valence-band top lies 0.16 eV below r²SCAN+rVV10's, and its conduction-band bottom 0.19 eV above r²SCAN+rVV10's, whose gap is 1.10 eV with the supercell's settings. Unless it is said below, a deep level stays put while those edges move, so its depth changes by that edge's shift.", "With r²SCAN+rVV10, VASP also relaxed the states that are stable or nearly so in a larger supercell, of 144 atoms whose images lie 15.6 Å apart, and corrected them likewise. That changed their energies by −0.08 eV at +2, −0.09 eV at +1, −0.05 eV at 0, +0.06 eV at −1 and +0.08 eV at −2. In that cell they and the perfect crystal were last relaxed with four k-points in place of one, which by itself changed their energies by up to 0.05 eV. The results include those changes, while the structures and the relaxation that follows a capture are the first cell's. Any other charge takes the change of the nearest one that was repeated. Counting from the valence-band top, the first cell alone gave (+2/+1) at 0.46 eV; (+1/0) at 0.51 eV; (0/−1) at 0.62 eV; (−1/−2) at 0.80 eV. A still larger cell might move (0/−1) by up to as much again, either way.", "At a charge of +2, it has 3 Ge at 2.34 to 2.39 Å, 2 S at 2.46 to 2.53 Å and 1 Se at 2.57 Å, and one Ge atom has moved 0.9 Å away from it. At a charge of +1, with one unpaired electron and 64% of the atoms' spin on one Ru and one Ge, it has 3 Ge at 2.35 to 2.39 Å, 2 S at 2.44 to 2.57 Å and 1 Se at 2.56 Å, and one S atom has moved 0.8 Å off its site. At a charge of 0, it has 3 Ge at 2.35 to 2.38 Å, 2 S at 2.41 to 2.66 Å and 1 Se at 2.57 Å, and one S atom has moved 0.8 Å off its site. At a charge of −1, with one unpaired electron and 61% of the atoms' spin on one Ru and one Ge, it has 2 S at 2.36 to 2.59 Å, 3 Ge at 2.37 Å and 1 Se at 2.65 Å, and one Ge atom has moved 1.1 Å off its site. At a charge of −2, it has 2 S at 2.33 to 2.68 Å, 3 Ge at 2.37 Å and 1 Se at 2.65 Å, and one Ge atom has moved 1.2 Å off its site.", "At a charge of +4 it or the atoms near it can rearrange, but the best such structure that was found misses being stable by 0.61 eV where it comes nearest: it has 3 Ge at 2.46 to 2.49 Å, 1 S at 2.47 Å and 3 Se at 2.52 to 2.73 Å, and 2 Ge atoms have moved 1.1 Å off their sites.", "At a charge of −1 the defect can capture a hole from the valence-band top, which frees 0.73 eV. Its luminescence isn't settled, since in one parabola the forces would account for under half of the relaxation within the cell (as where a bond forms or breaks, or more rarely where one k-point sets the two states' unlike orientations apart in energy). The atoms then move, by 13.8 amu^½ Å in mass-weighted distance. Any error in HSE06's gap passes into these energies.", "Where Ru has a partly filled d or f shell, its levels are less sure, since r²SCAN misplaces such a shell. The spin isn't settled, since in the first supercell, with two unpaired electrons the charge of 0 lies only about 0.12 eV higher than with none.", "The size correction reaches 1.6 eV in the first supercell, so the energy at a charge of +4 is less sure. The charges +1, 0 and −1 are stable by 0.09 eV at most, which is within this method's error, so they may not all be stable.", "The formation energies count from the elements at 0 K, and not from a real growth, since a compound that limits that is held out so that predictions can be checked on it. So they don't tell how readily the defect forms, and may be below zero."], "on HSE06": ["Our DFT code then relaxed the perfect cell and eight of the defect's structures in HSE06, on the same lattice but without dispersion forces. The perfect cell's atoms moved by up to 0.02 Å, which gained 0.02 eV, and the defect's structures were given the same moves beforehand. The valence-band top and the gap of 1.47 eV are HSE06's by our DFT code for the crystal's own cell, whose atoms were relaxed likewise, but on a k-mesh and with its symmetry kept. That widened the gap by 0.01 eV.", "At each structure's end our DFT code searched for a lower electronic state, with the net spin free. The atoms were held in that search, so it can miss a state that is lower only once they have moved. For the states that count it found none more than 0.03 eV lower.", "With r²SCAN+rVV10, VASP also relaxed the states that are stable or nearly so in a larger supercell, of 144 atoms whose images lie 15.6 Å apart, and corrected them likewise. That changed their energies by −0.08 eV at +2, −0.09 eV at +1, −0.05 eV at 0, +0.06 eV at −1 and +0.08 eV at −2. In that cell they and the perfect crystal were last relaxed with four k-points in place of one, which by itself changed their energies by up to 0.05 eV. HSE06 wasn't run in that cell, and its energies at those charges are given the same changes. A still larger cell might move a level by up to as much again, either way. Any other charge takes the change of the nearest one that was repeated.", "As the Fermi level rises through the gap, the defect's charge goes from +2 to +1, then 0, then −1, then −2. (+2/+1) lies 0.60 eV above the valence-band top and 0.86 eV below the conduction-band bottom. (+1/0) lies 0.65 eV above the valence-band top and 0.81 eV below the conduction-band bottom. (0/−1) lies 0.83 eV above the valence-band top and 0.63 eV below the conduction-band bottom. (−1/−2) lies 0.92 eV above the valence-band top and 0.54 eV below the conduction-band bottom.", "Counting from the valence-band top, the study from r²SCAN+rVV10's energies, in HSE06's gap of 1.46 eV on r²SCAN's structure, has (+2/+1) at 0.45 eV; (+1/0) at 0.55 eV; (0/−1) at 0.73 eV; (−1/−2) at 0.83 eV.", "At a charge of +2, it has 3 Ge at 2.35 to 2.40 Å, 2 S at 2.45 to 2.51 Å and 1 Se at 2.55 Å, and one Ge atom has moved 0.8 Å away from it. At a charge of +1, with one unpaired electron and 57% of the atoms' spin on one Ge and one Ru, it has 3 Ge at 2.37 to 2.41 Å, 2 S at 2.41 to 2.56 Å and 1 Se at 2.54 Å, and one S atom has moved 0.8 Å off its site. At a charge of 0, it has 3 Ge at 2.36 to 2.40 Å, 2 S at 2.39 to 2.65 Å and 1 Se at 2.54 Å, and one S atom has moved 0.8 Å off its site. At a charge of −1, with one unpaired electron and 57% of the atoms' spin on one Ge and one Ru, it has 2 S at 2.33 to 2.58 Å, 3 Ge at 2.39 Å and 1 Se at 2.61 Å, and one Ge atom has moved 1.1 Å off its site. At a charge of −2, it has 2 S at 2.31 to 2.67 Å, 3 Ge at 2.37 to 2.39 Å and 1 Se at 2.61 Å, and one Ge atom has moved 1.2 Å off its site.", "At a charge of +4 it can rearrange, but the best such structure that was found misses being stable by 0.66 eV where it comes nearest: it has 3 Ge at 2.45 to 2.49 Å, 1 S at 2.45 Å and 3 Se at 2.52 to 2.67 Å, and 2 Ge atoms have moved 1.1 Å off their sites.", "The defect's own relaxation in HSE06 gained 0.05 eV at +4, 0.03 eV at +3, 0.02 eV at +2, 0.03 eV at +1, 0.03 eV at 0, 0.04 eV at −1 and 0.03 eV at −2.", "At a charge of +1 the defect can capture an electron from the conduction-band bottom, which frees 0.81 eV. The atoms then move, by 2.9 amu^½ Å in mass-weighted distance, and give 0.28 eV to phonons, so the emission peaks at 0.54 eV. Of that relaxation, 0.05 eV is the correction for the cell's size, mostly for the ions' polarisation beyond it. The motion and its forces are only those within the cell. By the forces that set off that motion, the phonons' mean energy is 22 meV, and so the Huang–Rhys factor is 13. That makes the band 0.18 eV wide at half its height in the cold, and 0.29 eV at 300 K. The two states' parabolas cross 0.26 eV up, which is the classical barrier to capture without light. Any error in HSE06's gap passes into these energies. Stiff modes rule the phonons' mean energy, so the Huang–Rhys factor is a lower bound. This isn't the light of a transition within Ru's own d or f shells, which wasn't calculated. This hybrid's light, as it's calculated here, wasn't checked against measurement.", "Where Ru has a partly filled d or f shell, its levels are less sure, since its starting structures and spins come from semilocal functionals, and a hybrid too can misplace such a shell.", "The charges +1, 0 and −1 are stable by 0.09 eV at most, which is within this method's error, so they may not all be stable."], "on DD-RSH-CAM": ["Our DFT code then relaxed the perfect cell and eight of the defect's structures in DD-RSH-CAM, on the same lattice but without dispersion forces. The perfect cell's atoms moved by up to 0.02 Å, which gained 0.01 eV, and the defect's structures were given the same moves beforehand. The valence-band top and the gap of 1.41 eV are DD-RSH-CAM's by our DFT code for the crystal's own cell, whose atoms were relaxed likewise, but on a k-mesh and with its symmetry kept. That hardly changed the gap. DD-RSH-CAM's share of exact exchange falls from 100% at short range to 8% at long range, which is the inverse of the crystal's electronic permittivity, and is half way between at 0.4 Å.", "At each structure's end our DFT code searched for a lower electronic state, with the net spin free. The atoms were held in that search, so it can miss a state that is lower only once they have moved. For the states that count it found none more than 0.03 eV lower.", "With r²SCAN+rVV10, VASP also relaxed the states that are stable or nearly so in a larger supercell, of 144 atoms whose images lie 15.6 Å apart, and corrected them likewise. That changed their energies by −0.08 eV at +2, −0.09 eV at +1, −0.05 eV at 0, +0.06 eV at −1 and +0.08 eV at −2. In that cell they and the perfect crystal were last relaxed with four k-points in place of one, which by itself changed their energies by up to 0.05 eV. DD-RSH-CAM wasn't run in that cell, and its energies at those charges are given the same changes. A still larger cell might move a level by up to as much again, either way. Any other charge takes the change of the nearest one that was repeated.", "As the Fermi level rises through the gap, the defect's charge goes from +2 to +1, then 0, then −1, then −2. (+2/+1) lies 0.61 eV above the valence-band top and 0.81 eV below the conduction-band bottom. (+1/0) lies 0.66 eV above the valence-band top and 0.75 eV below the conduction-band bottom. (0/−1) lies 0.82 eV above the valence-band top and 0.59 eV below the conduction-band bottom. (−1/−2) lies 0.93 eV above the valence-band top and 0.48 eV below the conduction-band bottom.", "Counting from the valence-band top, the study from r²SCAN+rVV10's energies, in HSE06's gap of 1.5 eV, has (+2/+1) at 0.45 eV; (+1/0) at 0.55 eV; (0/−1) at 0.73 eV; (−1/−2) at 0.83 eV. That puts (+2/+1) 1.01 eV, (+1/0) 0.90 eV, (0/−1) 0.72 eV and (−1/−2) 0.63 eV below HSE06's conduction-band bottom.", "At a charge of +2, it has 3 Ge at 2.36 to 2.40 Å, 2 S at 2.45 to 2.51 Å and 1 Se at 2.54 Å, and one Ge atom has moved 0.8 Å away from it. At a charge of +1, with one unpaired electron and 58% of the atoms' spin on one Ru and one Ge, it has 3 Ge at 2.38 to 2.42 Å, 2 S at 2.41 to 2.57 Å and 1 Se at 2.54 Å, and one S atom has moved 0.8 Å off its site. At a charge of 0, it has 3 Ge at 2.37 to 2.40 Å, 2 S at 2.38 to 2.65 Å and 1 Se at 2.54 Å, and one S atom has moved 0.8 Å off its site. At a charge of −1, with one unpaired electron and 58% of the atoms' spin on one Ge and one Ru, it has 2 S at 2.33 to 2.58 Å, 3 Ge at 2.38 to 2.41 Å and 1 Se at 2.61 Å, and one Ge atom has moved 1.1 Å off its site. At a charge of −2, it has 2 S at 2.31 to 2.67 Å, 3 Ge at 2.37 to 2.40 Å and 1 Se at 2.61 Å, and one Ge atom has moved 1.2 Å off its site.", "At a charge of +4 it can rearrange, but the best such structure that was found misses being stable by 0.64 eV where it comes nearest: it has 1 S at 2.44 Å, 3 Ge at 2.46 to 2.50 Å and 3 Se at 2.51 to 2.67 Å, and 2 Ge atoms have moved 1.1 Å off their sites.", "The defect's own relaxation in DD-RSH-CAM gained 0.04 eV at +4, 0.03 eV at +3, 0.02 eV at +2, 0.03 eV at +1, 0.03 eV at 0, 0.04 eV at −1 and 0.03 eV at −2.", "At a charge of +1 the defect can capture an electron from the conduction-band bottom, which frees 0.75 eV. The atoms then move, by 2.9 amu^½ Å in mass-weighted distance, and give 0.25 eV to phonons, so the emission peaks at 0.49 eV. Of that relaxation, 0.04 eV is the correction for the cell's size, mostly for the ions' polarisation beyond it. The motion and its forces are only those within the cell. By the forces that set off that motion, the phonons' mean energy is 21 meV, and so the Huang–Rhys factor is 12. That makes the band 0.17 eV wide at half its height in the cold, and 0.28 eV at 300 K. The two states' parabolas cross 0.24 eV up, which is the classical barrier to capture without light. Any error in DD-RSH-CAM's gap passes into these energies. Stiff modes rule the phonons' mean energy, so the Huang–Rhys factor is a lower bound. This isn't the light of a transition within Ru's own d or f shells, which wasn't calculated. This hybrid's light, as it's calculated here, wasn't checked against measurement.", "Where Ru has a partly filled d or f shell, its levels are less sure, since its starting structures and spins come from semilocal functionals, and a hybrid too can misplace such a shell.", "The charges +1, 0 and −1 are stable by 0.08 eV at most, which is within this method's error, so they may not all be stable."]}, "run_times": ["HSE06 single point, with a search for lower states, in our DFT code, 2 runs (64 to 65 atoms): 144 to 499 s each on 8 vCPUs (AMD EPYC, Intel Xeon).", "HSE06 relaxation, with a search for lower states, in our DFT code, 9 runs (64 to 65 atoms): 272 to 2,915 s each on 8 vCPUs (AMD EPYC, Intel Xeon).", "HSE06 band edges of the host in our DFT code, 2 runs (16 atoms): 40 to 44 s each on 16 vCPUs (Intel Xeon).", "HSE06 relaxation of the host's own cell in our DFT code (16 atoms): 236 s on 8 vCPUs (Intel Xeon).", "DD-RSH-CAM single point, with a search for lower states, in our DFT code, 2 runs (64 to 65 atoms): 229 to 1,225 s each on 8 vCPUs (Intel Xeon).", "DD-RSH-CAM relaxation, with a search for lower states, in our DFT code, 9 runs (64 to 65 atoms): 381 to 4,481 s each on 8 vCPUs (AMD EPYC, Intel Xeon).", "DD-RSH-CAM band edges of the host in our DFT code, 2 runs (16 atoms): 51 to 60 s each on 16 vCPUs (Intel Xeon).", "DD-RSH-CAM relaxation of the host's own cell in our DFT code (16 atoms): 495 s on 8 vCPUs (Intel Xeon).", "HSE06 single point of a reference in our DFT code (2 atoms): 35 s on 8 vCPUs (AMD EPYC).", "r²SCAN+rVV10 single point, with a search for lower states, in our DFT code, 6 runs (64 to 65 atoms): 148 to 424 s each on 8 vCPUs (Intel Xeon).", "r²SCAN+rVV10 single point of a reference in our DFT code (2 atoms): 4 s on 8 vCPUs (AMD EPYC).", "G₀W₀ of the host in our DFT code (16 atoms): 109 s on 16 vCPUs (Intel Xeon).", "G₀W₀ of a doped supercell in our DFT code, 3 runs (65 atoms): 92 to 95 s each on 16 vCPUs (AMD EPYC)."]}